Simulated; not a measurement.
{"formula": "Rb2SiO3", "space_group": "P2_1/c", "property": "Bader charges", "method": {"name": "r²SCAN, with Bader's analysis of the density", "program": "our DFT code", "known_error": "In our tests on over 100 crystals, our DFT code's and VASP's mean charges of an element differed by 0.01 e in the median, and by about 0.3 e at most, in perchlorates, where our DFT code's match a calculation with all the electrons."}, "notes": ["Sites are numbered by element in the order of the structure's list, and are given only where an element's atoms differ by 0.05 e or more.", "A Bader charge is not an oxidation state: in a salt it's usually smaller, and in an alloy it also counts how the atoms share the space.", "Our own script averages the atoms' charges, and gives any maximum of the density on a bond between two like atoms of a non-metal or metalloid to those atoms.", "The remaining notes are on the crystal's structure and ground state.", "The gap in r²SCAN is typically 20 to 30% too narrow, by our tests."], "values": {"mean_charges_e": {"Rb": 0.86, "Si": 3.29, "O": -1.67}, "charges_of_unlike_sites_e": {"O1": -1.65, "O2": -1.64, "O3": -1.71, "O4": -1.64, "O5": -1.65, "O6": -1.65, "O7": -1.71, "O8": -1.65, "O9": -1.71}, "mean_basin_volumes_Å3": {"Rb": 26.3, "Si": 2.9, "O": 18.5}}, "structure": {"cell": {"a": 6.528, "b": 13.294, "c": 16.369, "beta": 107.73}, "sites": [["Rb", "4e", 0.006, 0.1105, 0.4167], ["Rb", "4e", 0.1091, 0.1205, 0.8629], ["Rb", "4e", 0.1273, 0.6937, 0.3038], ["Rb", "4e", 0.2787, 0.5858, 0.5302], ["Rb", "4e", 0.3457, 0.5106, 0.7801], ["Rb", "4e", 0.4385, 0.6528, 0.9937], ["Si", "4e", 0.1681, 0.1271, 0.6356], ["Si", "4e", 0.2715, 0.1522, 0.1045], ["Si", "4e", 0.4563, 0.2447, 0.2834], ["O", "4e", 0.0598, 0.5938, 0.8552], ["O", "4e", 0.1061, 0.0652, 0.1113], ["O", "4e", 0.1341, 0.2391, 0.5853], ["O", "4e", 0.2785, 0.0511, 0.5855], ["O", "4e", 0.2981, 0.7305, 0.6643], ["O", "4e", 0.3086, 0.1969, 0.336], ["O", "4e", 0.3355, 0.1505, 0.7342], ["O", "4e", 0.3982, 0.1344, 0.036], ["O", "4e", 0.4534, 0.1695, 0.2009]], "relaxed_in": "r²SCAN", "starting_structure": "a measured one from the Crystallography Open Database"}, "ground_state": {"method": "r²SCAN", "program": "our DFT code", "energy_above_hull_meV_per_atom": 0, "magnetic_order": "none"}, "run_times": {"this_property": ["Our DFT code, r²SCAN single point with Bader charges (72 atoms, 45 k-points): 75 s on 16 vCPUs (AMD EPYC)."]}}